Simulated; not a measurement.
{"property": "energy of a planar fault", "host": "IrAl", "host_structure": "B2", "fault": "antiphase boundary on (1 1 0), with a shift of 1/2[1 -1 1]", "condition": "−2% of biaxial strain", "series": ["The antiphase boundary on (1 1 0), with a shift of 1/2[1 -1 1] in B2 IrAl, by biaxial strain"], "definition": "The energy is the excess over the perfect crystal, for each unit of the fault's area. As it relaxed, its two sides moved 0.7 Å sideways from the ideal structure's. The strain lies in the fault's plane, and the crystal is free along the normal.", "method": "r²SCAN, with plane waves and PAW, in a periodic cell of 22 atoms with no vacuum, and one fault in its 24 Å. Its structure was searched for in the unstrained neutral crystal. The learned potential PET-MAD relaxed 4 shaken starts, and 4 in cells doubled in the plane. r²SCAN relaxed the ideal structure, the potential's lowest and a shake of the best, with the atoms and the cell's third vector free. No atom was added or removed. The best was then shaken and relaxed again with the biaxial strain, so a quite different form that this favours would be missed. The plane waves faded out smoothly about a cutoff of 570 eV, with Gaussian smearing of 0.2 eV, and energies are taken to zero width. It was relaxed on 14×10×2 (generalised) k-points, and its energy is on 28×20×4 (generalised). The DFT code's search for lower electronic states ran on each final structure, and included magnetic ones. PBEsol, RPBE and LDA repeated it as single points on r²SCAN's structures, at 330, 330 and 330 eV. The structures were scaled by 0.999 for PBEsol, 1.013 for RPBE and 0.992 for LDA, which brings the pure host to that functional's own volume. There is no spin–orbit coupling, and no vibration or temperature. Neighbours are listed out to 3.16 Å, or to 1.22 times the nearest one's distance if that is more.", "known_errors": "This method missed its check against measurements. On 15 faults in eight ordered metals the median error was 41% (57 mJ/m²), 13 were too high, seven of them twofold or more, and only 52 of 75 pairs were in the right order. Cells half as long again moved 14 faults' energies by 1.2 mJ/m² (0.5%) on average, and at most by 9 (2.5%). A search with about three times the starts changed none of 19 boundaries drawn at random. A metal's expansion is an estimate, corrected by the finer mesh's stress and a guessed stiffness, and can differ by 0.05 Å from its relaxed structure's. The effect of strain or of carriers hasn't been checked against measurements.", "fault_energy_mJ_per_m2": {"r2SCAN": 516, "PBEsol": 467, "RPBE": 388, "LDA": 455}, "agreement": "The methods agree on the sign. They span 128, or 28% of their mean size.", "at_the_fault_r2SCAN": {"energy_for_each_cell_of_the_plane_meV": 391.8, "area_of_that_cell_ang2": 12.17, "on_the_coarser_mesh_mJ_per_m2": 504, "expansion_along_the_normal_ang": 0.18, "nearest_inequivalent_atoms": [{"element": "Ir", "height_ang": -3.42, "neighbours_ang": "2 Al at 2.539, 2 Al at 2.545, 2 Al at 2.550, 2 Al at 2.692, 1 Ir at 2.915, 2 Ir at 2.934, 1 Ir at 2.959, 1 Ir at 2.985, 1 Ir at 3.060", "bader_charge_e": -2.28}, {"element": "Al", "height_ang": -3.33, "neighbours_ang": "4 Ir at 2.538, 2 Ir at 2.545, 2 Ir at 2.653, 2 Al at 2.934, 1 Al at 2.949, 1 Al at 2.991, 1 Al at 3.011, 1 Al at 3.061", "bader_charge_e": 2.34}, {"element": "Ir", "height_ang": -1.27, "neighbours_ang": "2 Al at 2.521, 2 Al at 2.536, 2 Al at 2.565, 1 Al at 2.579, 1 Ir at 2.915, 2 Ir at 2.934, 2 Ir at 3.004, 1 Ir at 3.060", "bader_charge_e": -2.43}, {"element": "Al", "height_ang": -1.16, "neighbours_ang": "2 Ir at 2.521, 2 Ir at 2.565, 1 Ir at 2.579, 2 Ir at 2.692, 2 Al at 2.814, 2 Al at 2.934, 1 Al at 2.949, 1 Al at 3.061", "bader_charge_e": 2.25}, {"element": "Al", "height_ang": 1.05, "neighbours_ang": "2 Ir at 2.521, 2 Ir at 2.565, 1 Ir at 2.579, 2 Ir at 2.692, 2 Al at 2.814, 2 Al at 2.934, 1 Al at 2.949, 1 Al at 3.061", "bader_charge_e": 2.25}, {"element": "Ir", "height_ang": 1.16, "neighbours_ang": "2 Al at 2.521, 2 Al at 2.536, 2 Al at 2.565, 1 Al at 2.579, 1 Ir at 2.915, 2 Ir at 2.934, 2 Ir at 3.004, 1 Ir at 3.060", "bader_charge_e": -2.43}, {"element": "Al", "height_ang": 3.23, "neighbours_ang": "4 Ir at 2.538, 2 Ir at 2.545, 2 Ir at 2.653, 2 Al at 2.934, 1 Al at 2.949, 1 Al at 2.991, 1 Al at 3.011, 1 Al at 3.061", "bader_charge_e": 2.34}, {"element": "Ir", "height_ang": 3.31, "neighbours_ang": "2 Al at 2.539, 2 Al at 2.545, 2 Al at 2.550, 2 Al at 2.692, 1 Ir at 2.915, 2 Ir at 2.934, 1 Ir at 2.959, 1 Ir at 2.985, 1 Ir at 3.060", "bader_charge_e": -2.28}, {"element": "Al", "height_ang": 5.4, "neighbours_ang": "4 Ir at 2.542, 2 Ir at 2.550, 2 Ir at 2.627, 2 Al at 2.934, 1 Al at 2.984, 1 Al at 2.991, 1 Al at 2.998, 1 Al at 3.011", "bader_charge_e": 2.34}, {"element": "Ir", "height_ang": 5.44, "neighbours_ang": "4 Al at 2.542, 2 Al at 2.571, 2 Al at 2.653, 2 Ir at 2.934, 1 Ir at 2.959, 1 Ir at 2.971, 2 Ir at 2.985", "bader_charge_e": -2.28}]}, "perfect_crystal_r2SCAN": {"space_group": "Pm-3m (221)", "unstrained_cell_to_which_the_indices_refer": {"a_ang": 2.994, "b_ang": 2.994, "c_ang": 2.994, "alpha": 90.0, "beta": 90.0, "gamma": 90.0}, "bulk_modulus_at_fixed_shape_and_sites_GPa": 250, "stress_xx_yy_zz_GPa_tension_positive": [-10.1, -11.1, 0.0], "atoms": [{"element": "Ir", "neighbours_ang": "4 Al at 2.541, 4 Al at 2.602, 2 Ir at 2.934, 4 Ir at 2.987", "bader_charge_e": -2.34}, {"element": "Al", "neighbours_ang": "4 Ir at 2.541, 4 Ir at 2.602, 2 Al at 2.934, 4 Al at 2.987", "bader_charge_e": 2.34}]}, "structure_r2SCAN": {"space_group": "C2/m (12)", "cell_ang": [[2.934, 0.0, 0.0], [0.0, 4.149, 0.0], [-1.467, 0.693, 23.816]], "atoms_ang": ["Ir 0.004 1.702 0.948", "Al 1.471 -0.373 0.958", "Ir 0.004 -0.379 3.086", "Al 1.471 1.695 3.111", "Ir 0.004 1.685 5.223", "Al 1.471 -0.390 5.265", "Ir 0.004 -0.408 7.351", "Al 1.471 1.670 7.434", "Ir 0.004 1.562 9.500", "Al 1.471 -0.485 9.607", "Ir 1.471 2.543 11.930", "Al 0.004 0.442 11.822", "Ir 1.471 0.364 14.078", "Al 0.004 2.435 13.996", "Ir 1.471 2.420 16.206", "Al 0.004 0.346 16.164", "Ir 1.471 0.335 18.343", "Al 0.004 2.410 18.318", "Ir 1.471 2.404 20.481", "Al 0.004 0.330 20.472", "Ir 1.471 0.325 22.623", "Al 0.004 2.399 22.623"]}, "run_times": ["r²SCAN relaxation of the perfect crystal, in the DFT code (2 atoms): 17 s on 8 vCPUs (AMD EPYC).", "a search of a boundary's structures on the learned potential PET-MAD (22 atoms): 32 s on 16 vCPUs (AMD EPYC).", "r²SCAN relaxation of a fault, with single points of it and of the perfect crystal, in the DFT code (22 atoms): 722 s on 16 vCPUs (AMD EPYC).", "r²SCAN relaxation of a fault under its strain or carriers, with single points of it and of the perfect crystal, in the DFT code (22 atoms): 938 s on 16 vCPUs (AMD EPYC).", "PBEsol search for the perfect crystal's volume, in the DFT code (2 atoms): 5 s on 8 vCPUs (AMD EPYC).", "PBEsol single points on r²SCAN's structures, in the DFT code (22 atoms): 547 s on 16 vCPUs (Intel Xeon).", "RPBE search for the perfect crystal's volume, in the DFT code (2 atoms): 6 s on 8 vCPUs (AMD EPYC).", "RPBE single points on r²SCAN's structures, in the DFT code (22 atoms): 160 s on 16 vCPUs (AMD EPYC).", "LDA search for the perfect crystal's volume, in the DFT code (2 atoms): 5 s on 8 vCPUs (AMD EPYC).", "LDA single points on r²SCAN's structures, in the DFT code (22 atoms): 226 s on 16 vCPUs (Intel Xeon)."]}